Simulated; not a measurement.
{"formula": "EuRu4Sb12", "space_group": "Im-3", "property": "the elastic constants, and the bulk, shear and Young's moduli, in HSE06", "method": {"name": "small strains in HSE06, starting from the crystal as relaxed in HSE06", "program": "dft", "run_in": "HSE06", "in_general": "The crystal is relaxed in HSE06, with D3 dispersion if its ground state is in HSE06+D3 or has layers, chains or molecules, and strained slightly along each independent direction, in its magnetic order. Each cell's atoms are relaxed on a coarse k-mesh, and r²SCAN's change of stress on a fine one corrects for that, except in magnetic, correlated or nearly gapless insulators. The moduli are Hill's means at 0 K. The DFT code relaxes the crystal and each strained cell's atoms, and gives the stresses. Our own scripts combine them and fit the constants.", "caveats": ["Those differ slightly, which adds to the error of any difference between the runs, and can by itself fail a check."]}, "values": {"bulk_modulus_in_HSE06_in_GPa": 107, "shear_modulus_in_HSE06_in_GPa": 51, "Young's_modulus_in_HSE06_in_GPa": 132}, "structure": {"cell": {"a": 9.284}, "sites": [["Eu", "2a", 0, 0, 0], ["Ru", "8c", 0.25, 0.25, 0.25], ["Sb", "24g", 0, 0.1587, 0.3437]], "relaxed_in": "HSE06", "starting_structure": "a calculated one from the Materials Project"}, "notes_on_the_results": {"notes": ["The DFT code strained the relaxed crystal in HSE06. Its largest moment is 6.97 μB. Its stresses are corrected for a coarse k-mesh by runs of r²SCAN. r²SCAN has next to no gap there, so a second coarse mesh checks that correction.", "Elastic constants in GPa (atoms relaxed under strains of about 2%): C₁₁ = 204, C₁₂ = 58.7, C₄₄ = 40.4.", "A polycrystal, by Hill's mean: bulk modulus 107 GPa, shear modulus 51.2 GPa, Young's modulus 132 GPa, Poisson's ratio 0.29.", "With 27 k-points on the coarse mesh in place of 8, the bulk and shear moduli are 107 and 51.2 GPa, and single strains' stiffnesses move by up to 1%.", "Held at HSE06's lattice and not its own, and with its atoms relaxed, r²SCAN gives a bulk modulus of 111 GPa and a shear modulus of 53.7 GPa."], "on_the_method": {"caveats": ["The DFT code strained the relaxed crystal in HSE06. Its largest moment is 6.97 μB. Its stresses are corrected for a coarse k-mesh by runs of r²SCAN.", "With 27 k-points on the coarse mesh in place of 8, the bulk and shear moduli are 107 and 51.2 GPa, and single strains' stiffnesses move by up to 1%."]}}, "run_times": {"this_calculation": ["r²SCAN relaxation in a fixed cell for the elastic constants, 3 runs (17 atoms, 7×7×7 k-mesh, spin-polarised): from 93 s (4 steps) to 7.3 min (5 steps) on 16 vCPUs (AMD EPYC), summing to 14 min.", "HSE06 relaxation in a fixed cell for the elastic constants, 3 runs (17 atoms, 2×2×2 k-mesh, spin-polarised): from 2.3 min (3 steps) to 10 min (4 steps) on 16 vCPUs, summing to 18 min.", "r²SCAN single point for the elastic constants, 5 runs (17 atoms, spin-polarised): from 13 s (2×2×2 k-mesh) to 28 s (3×3×3 k-mesh) on 4 vCPUs (Intel Xeon), summing to 1.8 min.", "r²SCAN single point for the elastic constants, 3 runs (17 atoms, 7×7×7 k-mesh, spin-polarised): 32 s to 4.0 min each on 16 vCPUs, summing to 6.7 min.", "HSE06 single point for the elastic constants, 2 runs (17 atoms, 3×3×3 k-mesh, spin-polarised): 2.5 to 3.6 min each on 32 vCPUs (AMD EPYC).", "Together these used 14 vCPU-hours."]}}